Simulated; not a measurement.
{"formula": "La4As2PS", "space_group": "P2/m", "property": "Bader charges", "method": {"name": "r²SCAN+rVV10, with Bader's analysis of the density", "program": "our DFT code", "known_error": "In our tests on over 100 crystals, our DFT code's and VASP's mean charges of an element differed by 0.01 e in the median, and by about 0.3 e at most, in perchlorates, where our DFT code's match a calculation with all the electrons."}, "notes": ["A Bader charge is not an oxidation state: in a salt it's usually smaller, and in an alloy it also counts how the atoms share the space.", "Our own script averages the atoms' charges, and gives any maximum of the density on a bond between two like atoms of a non-metal or metalloid to those atoms.", "Electrons between the atoms, as in an electride, count as an atom's unless the density has a maximum there."], "values": {"mean_charges_e": {"La": 1.67, "As": -1.72, "P": -1.78, "S": -1.46}, "mean_basin_volumes_Å3": {"La": 22.7, "As": 34.6, "P": 33.0, "S": 30.2}}, "structure": {"cell": {"a": 7.421, "b": 4.295, "c": 7.433, "beta": 109.5}, "sites": [["La", "2m", 0.2541, 0, 0.7534], ["La", "2n", 0.252, 0.5, 0.2478], ["As", "1a", 0, 0, 0], ["As", "1f", 0, 0.5, 0.5], ["P", "1e", 0.5, 0.5, 0], ["S", "1g", 0.5, 0, 0.5]], "relaxed_in": "r²SCAN+rVV10", "starting_structure": "a calculated one from the Alexandria database"}, "ground_state": {"method": "r²SCAN+rVV10", "program": "our DFT code", "energy_above_hull_meV_per_atom": 7, "magnetic_order": "none"}, "run_times": {"this_property": ["Our DFT code, r²SCAN+rVV10 single point with Bader charges (8 atoms, 384 k-points): 19 s on 16 vCPUs (AMD EPYC)."]}}